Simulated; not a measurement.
{"material": "Fm-3m TbAs(100) on P6₃/mmc Mo₂GaC(10-12)", "family": "joints between two conductors", "design": {"substrate": "Mo2GaC", "film": "TbAs", "fit": 1}, "method": "One abrupt interface between two stoichiometric slabs in vacuum, at 0 K, with the film strained to the substrate. Indices are on the axes of each space group's standard setting. Each crystal was relaxed beforehand in r²SCAN+rVV10 in VASP. The learned potential PET-MAD ranked its faces and endings, and with D3 chose the arrangement, and but for magnetic metals and some other magnets set the film's thinning and inner displacements and each slab's far face, which DFT holds as they are. r²SCAN+rVV10 in our DFT code (PAW, 480 eV, dipole correction) relaxed up to 6 Å on each side of the interface, and the same atoms of each slab alone, for up to three pairs of endings. The values are those of the pair with the highest work of separation less the cost of its two cuts, which is the potential's less what the bare slabs gain in DFT.", "check_against_measurements": {"summary": "The works were compared with published values for 30 pairs. The 6 pairs of solid elements, whose values rest on estimated surface energies, were 0.27 J/m² off (root mean square), but the 24 of a metal on a carbide, nitride or boride, mostly measured as liquid drops and then raised by 28% (the median by which the solid metals' calculated surface energies exceed their liquids' measured surface tensions), were 1.3 J/m² too high on average, and their differences hardly beat predicting none (1.15 against 1.26 J/m²). The work functions of 41 faces, nearly all of elements, were 0.31 eV off, and 0.11 eV too low on average. Works between other compounds, and the distance, are unchecked. About a fifth of the library was added after this comparison: most of its magnets, ordered alloys and semimetals, every crystal of over 24 atoms, and those with Pr, Nd or a noble gas.", "properties": {"work of separation": {"bar": "missed, with an error in a change of 1.18 J/m², against a bar of 0.45 and 1.44 for predicting no change", "least_change_taken_as_resolved": "1.45 J/m²"}, "contact potential": {"bar": "missed, with an error in a change of 0.41 eV, against a bar of 0.30 and 0.82 for predicting no change", "least_change_taken_as_resolved": "0.45 eV"}}}, "known_limit": "Where our DFT code holds a lanthanide's 4f shell in the core, it uses pslibrary's PAW files with an added f projector. That projector was set by agreement with VASP, so a repeat in VASP isn't wholly independent.", "warnings": ["The 4f electrons of Tb are held in the core, as for a trivalent atom, by pslibrary's PAW files with an added f projector that was set by agreement with VASP.", "Nothing tests how far the two crystals would react in time, or whether this interface could be grown. Other faces, endings or oxygen contents can give very different values."], "caution": "Some of these results are doubtful; see the notes after them.", "substrate": {"formula": "Mo2GaC", "space_group": "P6_3/mmc", "lattice_lengths_A": [3.046, 3.046, 13.104], "face": "(10-12)", "cells_in_the_ending": 1, "outer_planes_before_relaxing": "Mo, MoGa at 0.9 Å, C₂ at 1.3 Å, MoGa at 1.6 Å (the cut goes through a plane of Mo₂, and leaves it partly filled, with Mo)", "on_the_relaxed_bare_face": "each element's outermost atom lies at a depth of 0.0 Å for Mo, 0.5 Å for Ga and 0.9 Å for C", "bare_work_function_eV": 4.01}, "film": {"formula": "TbAs", "space_group": "Fm-3m", "lattice_lengths_A": [5.824, 5.824, 5.824], "face": "(100)", "cells_in_the_ending": 1, "outer_planes_before_relaxing": "TbAs, TbAs at 2.9 Å", "on_the_relaxed_bare_face": "each element's outermost atom lies at a depth of 0.0 Å for As and 0.1 Å for Tb", "note": "The lattice lengths are the unstrained crystal's, and the bare levels the strained film's.", "bare_work_function_eV": 3.98}, "fit": "5 cells of TbAs(100) on 2 of Mo₂GaC(10-12), with [001] along [1-210], in 86.1 Å² and 120 atoms; the film is strained by +4.6% and −3.0% in the plane and +0.1% along its normal", "values": {"work_of_separation_J_per_m2": 1.79, "shortest_distance_across_A": 2.7, "contact_potential_eV": -0.03}, "standard_errors": {}, "definitions": {"work_of_separation_J_per_m2": "The energy to part the interface into two relaxed slabs, with the film still strained.", "shortest_distance_across_A": "The shortest distance between an atom of the substrate and one of the film.", "contact_potential_eV": "The film's work function less the substrate's, on the bare faces that join."}, "search": ["the learned potential PET-MAD, with D3's dispersion, relaxed 30 placings of 3 pairs of endings, and has a work of separation of 1.74 J/m² for this one", "Mo₂GaC ends, before relaxing and in one cell of its face, in Mo, MoGa at 0.9 Å, C₂ at 1.3 Å, MoGa at 1.6 Å (the cut goes through a plane of Mo₂, and leaves it partly filled, with Mo)", "TbAs ends, before relaxing and in one cell of its face, in TbAs, TbAs at 2.9 Å", "the potential has no spin, and was given Y in place of Tb"], "other_endings": ["in the same DFT with Mo₂GaC ending in Mo, MoGa at 0.8 Å, C₂ at 1.2 Å, MoGa at 1.6 Å (the cut goes through a plane of Mo₂, and leaves it partly filled, with Mo), which ranks 0.24 J/m² behind: contact potential +0.03 eV and work of separation 1.75 J/m², with a bare work function of 3.95 eV for Mo₂GaC and Tb–C nearest across (its joined cell's furthest atom, of Tb, moved 1.17 Å)", "in the same DFT with Mo₂GaC ending in MoGa, C₂ at 0.4 Å, MoGa at 0.8 Å, Mo₂ at 1.6 Å, which ranks 0.63 J/m² behind: contact potential −0.67 eV and work of separation 1.39 J/m², with a bare work function of 4.65 eV for Mo₂GaC and As–Ga nearest across (its joined cell's furthest atom, of Tb, moved 0.66 Å)"], "bonding": "shortest distance across 2.70 Å (As–Mo, the film's atom first); contacts within 1.17 times their covalent radii and 0.7 Å of both atoms' shortest: As–Mo 8.1 per nm² at 2.70–3.16 Å, Tb–Mo 9.3 per nm² at 2.99–3.64 Å, Tb–C 2.3 per nm² at 3.00–3.16 Å, Tb–Ga 7.0 per nm² at 3.30–3.40 Å", "structure": {"cell_A": [[-6.092, 0.0, 0.0], [-3.046, -14.126, 0.0], [0.0, 0.0, 35.84]], "symbols": "Mo Ga Mo C C Mo Ga Mo Mo Ga Mo C C Mo Ga Mo Mo Ga Mo C C Mo Ga Mo Mo Ga Mo C C Mo Ga Mo Mo Ga Mo C C Mo Ga Mo Mo Ga Mo C C Mo Ga Mo Mo Ga Mo C C Mo Ga Mo Mo Ga Mo C C Mo Ga Mo Mo Ga Mo C C Mo Ga Mo Mo Ga Mo C C Mo Ga Mo Tb As Tb As Tb As Tb As Tb As Tb As Tb As Tb As Tb As Tb As Tb As Tb As Tb As Tb As Tb As Tb As Tb As Tb As Tb As Tb As", "substrate_atoms": 80, "positions_from_the_learned_potential_A": [[-6.09, -10.02, 6.71], [-3.04, -7.47, 7.17], [-4.57, -5.28, 7.62], [-3.05, -3.86, 7.56], [-4.57, -11.08, 7.5], [-4.56, -2.53, 8.15], [-6.08, -0.21, 8.14], [-4.57, -9.22, 8.87], [-3.04, -11.69, 8.83], [-4.57, -6.65, 9.83], [-6.09, -4.34, 9.78], [-4.57, -2.89, 10.11], [-3.04, -10.01, 10.11], [-3.05, -1.49, 10.6], [-4.57, -13.35, 10.49], [-6.09, -8.28, 11.38], [-4.57, -10.77, 11.37], [-3.05, -5.67, 12.19], [-4.57, -3.39, 12.22], [-3.05, -1.97, 12.6], [-4.57, -9.03, 12.6], [-4.57, -0.55, 12.97], [-6.09, -12.4, 13.01], [-4.57, -7.27, 13.79], [-3.05, -9.79, 13.82], [-4.57, -4.68, 14.71], [-6.08, -2.42, 14.63], [-4.57, -1.07, 15.13], [-3.05, -8.03, 15.04], [-3.02, -13.76, 15.43], [-4.57, -11.46, 15.45], [-6.12, -6.34, 16.31], [-4.57, -8.81, 16.27], [-2.98, -3.77, 17.11], [-4.57, -1.47, 17.28], [-3.03, -0.08, 17.65], [-4.57, -6.97, 17.53], [-4.57, -12.78, 17.84], [-6.18, -10.58, 17.82], [-3.09, -8.05, 18.5], [-3.04, -10.02, 6.71], [-6.09, -7.47, 7.17], [-1.52, -5.28, 7.62], [-6.09, -3.86, 7.56], [-7.61, -11.08, 7.5], [-1.52, -2.53, 8.15], [-3.04, -0.21, 8.14], [-7.61, -9.22, 8.87], [-6.09, -11.69, 8.83], [-1.52, -6.65, 9.83], [-3.04, -4.34, 9.78], [-1.52, -2.89, 10.11], [-6.09, -10.01, 10.11], [-6.09, -1.49, 10.6], [-7.61, -13.35, 10.49], [-3.04, -8.28, 11.38], [-7.61, -10.77, 11.37], [-6.09, -5.67, 12.19], [-1.52, -3.39, 12.22], [-6.09, -1.97, 12.6], [-7.62, -9.03, 12.6], [-1.52, -0.55, 12.97], [-3.05, -12.4, 13.01], [-7.61, -7.28, 13.79], [-6.08, -9.79, 13.82], [-1.52, -4.7, 14.65], [-3.06, -2.42, 14.63], [-1.53, -1.03, 15.06], [-6.09, -8.03, 15.04], [-6.12, -13.76, 15.44], [-7.61, -11.44, 15.26], [-3.02, -6.35, 16.31], [-7.62, -8.84, 16.23], [-6.16, -3.76, 17.11], [-1.52, -1.42, 17.03], [-6.1, -0.08, 17.64], [-1.53, -7.0, 17.66], [-7.61, -12.79, 17.48], [-2.96, -10.58, 17.82], [-6.05, -8.05, 18.5], [-4.57, -12.47, 28.99], [-7.61, -12.47, 29.13], [-7.61, -12.47, 26.2], [-4.57, -12.47, 26.17], [-4.57, -12.49, 23.28], [-4.57, -9.65, 23.37], [-7.61, -12.44, 20.43], [-4.57, -12.54, 20.46], [-4.57, -1.17, 28.99], [-1.52, -1.17, 29.13], [-1.52, -1.17, 26.2], [-4.57, -1.17, 26.17], [-4.57, -1.2, 23.21], [-7.61, -12.46, 23.28], [-1.53, -1.19, 20.27], [-4.57, -1.2, 20.27], [-4.57, -6.82, 28.99], [-1.52, -6.82, 29.13], [-1.52, -6.82, 26.2], [-4.57, -6.82, 26.17], [-4.56, -6.81, 23.34], [-4.57, -4.0, 23.22], [-1.53, -6.64, 20.63], [-4.57, -6.9, 20.45], [-1.52, -4.0, 28.99], [-4.57, -4.0, 29.13], [-4.56, -4.0, 26.2], [-1.52, -4.0, 26.17], [-1.52, -3.96, 23.27], [-1.52, -1.16, 23.24], [-4.57, -3.99, 20.19], [-1.52, -3.95, 20.39], [-7.62, -9.65, 28.99], [-4.57, -9.65, 29.13], [-4.56, -9.65, 26.2], [-7.62, -9.65, 26.17], [-7.61, -9.63, 23.32], [-1.52, -6.81, 23.39], [-4.56, -9.77, 20.57], [-7.62, -9.46, 20.31]], "relaxed_positions_A": [[-6.09, -10.02, 6.71], [-3.04, -7.47, 7.17], [-4.57, -5.28, 7.62], [-3.05, -3.86, 7.56], [-4.57, -11.08, 7.5], [-4.56, -2.53, 8.15], [-6.08, -0.21, 8.14], [-4.57, -9.22, 8.87], [-3.04, -11.69, 8.83], [-4.57, -6.65, 9.83], [-6.09, -4.34, 9.78], [-4.57, -2.89, 10.11], [-3.04, -10.01, 10.11], [-3.05, -1.49, 10.6], [-4.57, -13.35, 10.49], [-6.09, -8.28, 11.38], [-4.57, -10.77, 11.37], [-3.05, -5.67, 12.19], [-4.57, -3.39, 12.22], [-3.05, -1.97, 12.6], [-4.57, -9.03, 12.6], [-4.57, -0.55, 12.97], [-6.09, -12.4, 13.01], [-4.57, -7.27, 13.76], [-3.05, -9.81, 13.86], [-4.57, -4.65, 14.67], [-6.08, -2.42, 14.65], [-4.57, -1.03, 15.07], [-3.06, -8.02, 15.0], [-3.02, -13.72, 15.43], [-4.57, -11.4, 15.51], [-6.11, -6.25, 16.21], [-4.57, -8.77, 16.28], [-3.02, -3.71, 17.2], [-4.57, -1.41, 17.21], [-2.99, -0.04, 17.58], [-4.57, -6.92, 17.42], [-4.57, -12.72, 17.77], [-6.2, -10.46, 17.93], [-3.05, -7.88, 18.49], [-3.04, -10.02, 6.71], [-6.09, -7.47, 7.17], [-1.52, -5.28, 7.62], [-6.09, -3.86, 7.56], [-7.61, -11.08, 7.5], [-1.52, -2.53, 8.15], [-3.04, -0.21, 8.14], [-7.61, -9.22, 8.87], [-6.09, -11.69, 8.83], [-1.52, -6.65, 9.83], [-3.04, -4.34, 9.78], [-1.52, -2.89, 10.11], [-6.09, -10.01, 10.11], [-6.09, -1.49, 10.6], [-7.61, -13.35, 10.49], [-3.04, -8.28, 11.38], [-7.61, -10.77, 11.37], [-6.09, -5.67, 12.19], [-1.52, -3.39, 12.22], [-6.09, -1.97, 12.6], [-7.62, -9.03, 12.6], [-1.52, -0.55, 12.97], [-3.05, -12.4, 13.01], [-7.61, -7.28, 13.75], [-6.09, -9.81, 13.86], [-1.52, -4.65, 14.66], [-3.06, -2.41, 14.65], [-1.52, -1.01, 15.07], [-6.08, -8.02, 15.0], [-6.12, -13.72, 15.43], [-7.61, -11.36, 15.47], [-3.03, -6.25, 16.21], [-7.61, -8.72, 16.2], [-6.12, -3.71, 17.2], [-1.52, -1.42, 17.06], [-6.15, -0.04, 17.58], [-1.52, -6.86, 17.56], [-7.61, -12.82, 17.63], [-2.93, -10.46, 17.93], [-6.08, -7.88, 18.49], [-4.57, -11.96, 28.97], [-7.62, -11.96, 29.12], [-7.61, -11.96, 26.19], [-4.57, -11.96, 26.16], [-4.57, -12.0, 23.29], [-4.57, -9.14, 23.39], [-7.62, -11.93, 20.52], [-4.57, -12.04, 20.39], [-4.57, -0.66, 28.97], [-1.52, -0.66, 29.12], [-1.52, -0.66, 26.19], [-4.57, -0.66, 26.16], [-4.57, -0.68, 23.24], [-7.62, -11.97, 23.32], [-1.52, -0.66, 20.31], [-4.57, -0.63, 20.12], [-4.57, -6.31, 28.97], [-1.52, -6.31, 29.12], [-1.52, -6.31, 26.19], [-4.57, -6.31, 26.16], [-4.57, -6.31, 23.28], [-4.57, -3.48, 23.17], [-1.52, -6.18, 20.49], [-4.57, -6.42, 20.27], [-1.53, -3.49, 28.97], [-4.57, -3.49, 29.12], [-4.57, -3.49, 26.19], [-1.53, -3.49, 26.16], [-1.52, -3.47, 23.23], [-1.52, -0.67, 23.24], [-4.57, -3.48, 20.21], [-1.53, -3.44, 20.2], [-7.62, -9.14, 28.97], [-4.57, -9.14, 29.12], [-4.57, -9.14, 26.19], [-7.62, -9.14, 26.16], [-7.62, -9.12, 23.34], [-1.52, -6.3, 23.31], [-4.57, -9.28, 20.65], [-7.62, -9.06, 20.37]], "largest_force_eV_per_A": 0.07}, "notes_on_the_results": {"warnings": ["TbAs has few states at its Fermi level, which its faces, strain or doping can therefore move, and it's calculated without spin–orbit coupling."]}, "run_times": ["structure search with the learned potential PET-MAD and D3 (120 atoms): 148 s on 16 vCPUs (AMD EPYC).", "r²SCAN+rVV10 relaxation of a slab in our DFT code, 7 runs (40 to 120 atoms): 20 to 1,082 s each on 16 vCPUs (AMD EPYC, Intel Xeon).", "r²SCAN+rVV10 single point of a slab in our DFT code, 3 runs (120 atoms): 319 to 380 s each on 60 vCPUs (Intel Xeon).", "r²SCAN+rVV10 single point of a slab in our DFT code, 4 runs (40 to 80 atoms): 65 to 266 s each on 16 vCPUs (AMD EPYC, Intel Xeon)."]}